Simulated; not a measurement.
{"series": "H2* + O* → OH* + H* on Mo₃Si(110)", "what_changes": "the layer that covers the face", "about": "These values are gathered from the members' own records, and the series may have further members that aren't given here. A pair of members is compared in the methods that have both. The methods disagree on it if two put it in opposite orders, each by more than any stated margin, and it's otherwise too close to tell if one is within that margin. Signs are counted likewise. A percentage is null where the mean size is within the margin. Agreement between methods doesn't show that they're right.", "quantities": [{"quantity": "the top above the reactants, in eV", "methods_and_checks": ["Plane-wave PAW DFT. rev-vdW-DF2 made the structures and vibrations, from starts that learned potentials proposed, and r²SCAN+rVV10, optB88-vdW and RPBE are single points on those structures. optB88-vdW is close kin to rev-vdW-DF2, so their agreement shows little. RPBE has no dispersion, so it binds large fragments too weakly, to the slab and to each other. A star marks what is adsorbed. Energies are electronic, with no zero-point energy unless they say so. PET-MAD ran with D3 dispersion. A covered cell keeps its whole layer, and no barrier to getting through that is counted. Against 15 barriers of small molecules on Ru, Rh, Ir and NiAl, derived from measurements (three are those of functionals that match molecular beams, one of them RPBE), the mean absolute error was 0.41 eV (46% of the mean size) in rev-vdW-DF2, 0.50 (55%) in r²SCAN+rVV10, 0.35 (39%) in optB88-vdW and 0.16 (18%) in RPBE. On average rev-vdW-DF2 put the 7 from the gas 0.56 eV (77%) too low, the 5 splittings on the surface 0.29 eV (31%) too low and the 3 recombinations 0.28 eV (22%) too high. In rev-vdW-DF2, 29 differences between them of over 0.2 eV (0.87 on average) were 58% off, and 86% had the right sign. So rev-vdW-DF2 missed our pass mark (0.2 eV and 25%, with differences under 50% off and 85% right in sign). RPBE met it. Trends between faces are barely tested. No measured case had a halogen, a precursor or a large ligand, or was on Mo or a silicide. That check is of clean faces. Among spectators only two values were checked, water's binding among O on Ru and CO's barrier to burning among O on Rh (with 0.44 of a layer, against the measured 0.5), and the mean absolute error was 0.18 eV (20% of the mean size) in rev-vdW-DF2, 0.33 (37%) in r²SCAN+rVV10, 0.18 (21%) in optB88-vdW and 0.27 (30%) in RPBE. These are too few for a pass."], "members": [{"member": "none", "rev-vdW-DF2": 0.51, "r²SCAN+rVV10": 0.5, "optB88-vdW": 0.52, "RPBE": 0.49}, {"member": "Si*, 20 in the cell, or 14.8 a nm²", "note": "Its own record lists doubts. ", "r²SCAN+rVV10": 2.03, "optB88-vdW": 2.09, "RPBE": 2.08}]}]}